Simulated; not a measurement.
{"material": "amorphous Si oxynitride with 78% N", "nominal_atomic_percent": {"N": 46.02, "O": 12.98, "Si": 41.0}, "how_its_cells_were_made": "The learned potential PET-MAD-S 1.6 cooled 6 melts of about 100 atoms (starting temperature 3500 to 4300 K) at 78 to 95 K/ps, with its pressure corrected to DFT's, to 45% of their starting temperature, and then to 300 K in a few ps. VASP, in r²SCAN+rVV10 without spin, then relaxed each glass's atoms and volume at 0 K. Springs kept the hot anions from pairing. So fast a quench leaves more disorder than a real glass has, and the composition may really crystallise or unmix.", "cell": "Number 4 of 6. One cell's values scatter about the glass's.", "atoms_in_the_cell": {"N": 46, "O": 13, "Si": 41}, "structure": {"method": "A learned potential's quench, last relaxed in r²SCAN+rVV10 by our DFT code.", "cubic_cell_side_angstrom": 10.6, "positions_angstrom": {"N": [[7.31, 8.02, 4.95], [2.11, 2.78, 6.92], [0.38, 2.9, 1.0], [8.6, 4.33, 5.78], [4.24, 5.72, 0.68], [1.52, 8.31, 2.85], [7.45, 3.78, 3.22], [3.63, 6.47, 3.27], [4.47, 7.3, 5.78], [9.64, 10.01, 2.33], [8.34, 10.57, 4.88], [1.99, 5.08, 1.94], [7.24, 10.11, 0.18], [4.22, 2.0, 5.39], [8.62, 1.93, 9.82], [9.49, 2.16, 7.16], [0.38, 4.41, 6.96], [3.3, 4.5, 5.17], [7.17, 3.63, 8.17], [2.8, 9.75, 9.81], [6.85, 9.91, 2.62], [2.23, 2.54, 3.32], [6.93, 6.3, 10.01], [1.87, 6.93, 10.48], [1.78, 0.13, 1.74], [1.84, 8.34, 5.71], [6.65, 5.67, 1.75], [5.93, 5.72, 4.69], [7.55, 0.34, 7.85], [0.41, 7.83, 8.79], [8.18, 8.41, 8.68], [4.7, 3.77, 2.8], [8.06, 3.89, 0.58], [5.75, 3.1, 0.13], [3.74, 0.23, 7.12], [9.63, 6.24, 0.52], [2.69, 4.06, 9.94], [9.85, 6.81, 6.09], [5.9, 10.3, 5.42], [3.32, 8.14, 8.16], [0.77, 0.03, 4.26], [3.24, 10.38, 4.14], [10.23, 10.48, 8.57], [2.1, 6.15, 6.75], [3.0, 1.78, 0.02], [8.62, 5.98, 3.73]], "O": [[4.55, 10.53, 1.14], [10.35, 3.76, 3.48], [9.87, 8.51, 4.34], [5.43, 8.1, 0.96], [1.03, 6.12, 4.26], [8.47, 1.58, 1.78], [4.41, 2.56, 8.37], [7.08, 2.13, 5.9], [0.65, 2.44, 9.07], [0.2, 8.74, 0.48], [5.5, 9.52, 8.89], [8.88, 5.77, 8.24], [6.61, 6.74, 7.28]], "Si": [[1.04, 3.56, 2.48], [7.99, 3.11, 6.83], [3.85, 5.12, 2.24], [7.63, 6.78, 8.53], [2.63, 5.5, 0.18], [9.24, 2.55, 0.68], [3.07, 7.53, 6.65], [9.56, 5.31, 6.83], [0.45, 2.8, 7.49], [0.14, 7.22, 10.45], [5.71, 6.57, 0.58], [6.15, 7.05, 5.77], [8.88, 7.31, 4.75], [8.13, 5.63, 0.53], [9.07, 1.06, 8.4], [4.3, 0.28, 5.4], [7.26, 0.56, 6.15], [0.91, 6.9, 5.72], [8.18, 10.56, 1.63], [3.73, 3.12, 4.18], [6.46, 3.72, 1.72], [7.28, 3.1, 9.69], [3.61, 1.97, 7.06], [1.9, 9.27, 4.33], [2.06, 4.46, 6.44], [2.07, 8.23, 9.32], [8.9, 4.26, 4.07], [7.0, 9.61, 4.3], [2.02, 0.83, 3.33], [0.61, 9.44, 1.85], [7.01, 5.45, 3.44], [4.24, 5.91, 4.76], [3.93, 9.72, 8.45], [9.75, 10.12, 4.06], [1.92, 6.65, 3.01], [7.1, 9.79, 9.06], [3.03, 0.18, 0.56], [9.8, 8.95, 8.52], [4.14, 2.92, 9.96], [1.59, 2.75, 10.32], [5.89, 9.64, 1.21]]}}, "density": {"method": "The volume that VASP's r²SCAN+rVV10 gave after the learned potential's quench.", "known_error": "It was 4% from the measured density (root mean square) in 45 oxide glasses and dense films.", "g_per_cm3": 2.79}, "thermal_conductivity": {"method": "Calculated by the harmonic theory of Allen and Feldman, in r²SCAN+rVV10 without spin, by our plane-wave PAW DFT code. That relaxed the cell's atoms again at its volume, to 0.003 eV/Å, and found its force constants by perturbation theory, at 500 eV and Γ. They were interpolated to 4×4×4 wavevectors, with the long-ranged forces of the Born charges. A mode's diffusivity sums its couplings to the others by the heat flux, and we gave that sum's delta function a Gaussian's standard deviation of 1.8 meV, which is four spacings of the lower half of the modes. The modes have Bose–Einstein statistics, and the structure is frozen at every temperature. Anharmonicity, the long free paths of sound waves, any electrons' heat and a film's interfaces are left out.", "known_error": "It usually reads low, and it failed its check on films. For about 55 bulk oxide glasses at room temperature, it gave a median 0.8 of the measured value, and 0.65 to 1.1 for eight in ten. About a quarter of those were measured as diffusivities, which we multiplied by our own heat capacities. For 19 oxide and nitride films the median was 0.8 too, but that range was 0.5 to 1.6, and it predicted the changes between one laboratory's films no better than assuming none. In–Zn and In–Ga–Zn oxides read 0.45 to 0.75, and no oxide of Hf or Zr could be checked. Other temperatures are nearly unchecked, and the cold values can be much lower still, as Si₃N₄'s was at 100 K.", "cautions": ["Some of these results are doubtful; see the notes after them."], "at_300_k_w_per_m_k": 1.24, "along_x_y_and_z_at_300_k_w_per_m_k": [1.33, 1.23, 1.17], "by_temperature_w_per_m_k": {"100 K": 0.465, "150 K": 0.74, "200 K": 0.955, "250 K": 1.12, "300 K": 1.24, "400 K": 1.42, "500 K": 1.52, "600 K": 1.59}, "notes_on_the_results": {"cautions": ["In this cell, halving or doubling the Gaussian changes the value at 100 K by 15%."]}}, "dielectric_response": {"method": "Perturbation theory in r²SCAN+rVV10 by our DFT code, on a shifted 2×2×2 mesh, with the ions' part from the harmonic modes at Γ. One soft mode can dominate that part in a cell.", "known_error": "These weren't themselves checked against measurements. In 356 oxide cells both constants were a median 2% above those of a method in VASP, whose static constant erred by about 25% against measured oxides. That one was 1.6 to 1.8 times too high for five of nine films with much La or Zr, and only 0.4 to 0.6 of the four highest measured constants, those of Nb₂O₅, SrTa₂O₆, LaLuO₃ and a bismuth borate.", "electronic_dielectric_constant": 3.56, "static_dielectric_constant": 6.96, "mean_born_charges_e": {"N": -2.3, "O": -2.02, "Si": 3.22}}, "run_times": ["r²SCAN+rVV10 relaxation, perturbation theory with a field and Allen–Feldman sums in our DFT code (100 atoms): 341 s on 16 vCPUs (AMD EPYC)."]}